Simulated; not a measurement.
{"material": "rutile TiO₂ with 2 Ga for Ti and 2 Cl for O in 8 formula units, in the lowest arrangement found, stress-free", "wanted": "its energy against competing phases", "series": ["rutile TiO₂ with 2 Ga for Ti in 8 formula units, made neutral, in the lowest arrangement found, stress-free: what makes it neutral changes", "rutile TiO₂ with 2 M for Ti and 2 Cl for O in 8 formula units, in the lowest arrangement found, stress-free: M changes", "rutile TiO₂ with n times 1 Ga for Ti and 1 Cl for O, in the lowest arrangement found, stress-free: the share changes"], "method": "Plane-wave PAW DFT in VASP 6.6.1 (a patched build, r10), at 0 K and without spin, in a neutral periodic cell, Ti₆Ga₂O₁₄Cl₂. It has a cutoff of 600 eV, mostly the GW potentials, a correction for Pulay stress, and 16 k-points, moved a quarter of a step off Γ. The learned potential PET-MAD relaxed all 96 distinct arrangements of the added and missing atoms. It then searched for distortions from 222 shaken starts, and PBEsol relaxed its lowest 4 minima and went on from the lowest. The arrangements had two searches, of which the second and longer favoured symmetric ones, and replaced the first only if PBEsol put it 3 meV per formula unit lower. Each functional relaxed the atoms and the lattice itself, and went on downhill wherever a vibration at Γ was unstable, alone or with a strain, whose stiffness was taken from the learned potential. So only distortions with this cell's period were tried. Each other phase has its own search and relaxations, in a cell and on a k-mesh of its own. The α-PbO₂-type cell had no test of its vibrations in DFT. HSE06's energies are for the r²SCAN+rVV10 structures, as PBEsol's on a fine k-mesh plus the hybrid's change from it on a coarse one.", "definitions": "A formula unit is that of the undoped host, TiO₂, with its share of any added or missing atoms. Energies have no zero-point or thermal part, and no surfaces. A cell's framework is the bonds of the cations on Ti's sites, up to 1.3 times each one's mean length. The cell counts as its phase while it keeps most of the ideal framework's bonds, gains few others, and keeps roughly its shape, so it may be tilted, distorted, or rebuilt around a dopant. Coordinations are Hoppe's effective ones.", "known_errors": ["Against measurements, where the first method is judged by marks that were set beforehand.", "The enthalpy from undoped rutile to anatase, brookite and α-PbO₂-type TiO₂, in r²SCAN+rVV10, PBEsol, the LDA and HSE06: 3 changes are off by 169%, 287%, 240% and 305% of their mean size (mark 50%); the sign is right in 0, 0, 0 and 0 of 3 (mark 100%). That misses.", "Every method here puts undoped anatase, brookite and α-PbO₂-type TiO₂ below rutile, though all three are measured to lie above it.", "In four cases, finer k-meshes moved these energies by up to 1.5 meV per formula unit (6% of that difference), and HSE06's by up to 4 meV (1% of that one).", "A doped cell is one arrangement, and not an average over them. So the arrangement, and the cell's shape, can decide the sign of a change, and of a trend with the share.", "The learned potential slightly favours polar forms. Of the first 135 cells that were searched again from another seed, two ended lower, by 1 and 4 meV per formula unit. "], "doubts": ["Some of these results are doubtful; see the notes after them."], "the anatase phase's energy over the rutile one's, in meV per formula unit": {"r²SCAN+rVV10": 11.2, "PBEsol": -36.0, "LDA": -15.1, "HSE06": -65.2, "methods_agree_on_the_sign": "no"}, "the α-PbO₂-type phase's energy over the rutile one's, in meV per formula unit": {"r²SCAN+rVV10": 16.9, "PBEsol": 17.5, "LDA": 1.7, "HSE06": 37.8, "methods_agree_on_the_sign": "yes"}, "changes": {"from": "rutile TiO₂, stress-free", "the anatase phase's energy over the rutile one's, in meV per formula unit": {"r²SCAN+rVV10": 15.5, "PBEsol": 26.8, "LDA": 19.5, "HSE06": 26.1, "methods_agree_on_the_sign": "yes"}, "the α-PbO₂-type phase's energy over the rutile one's, in meV per formula unit": {"r²SCAN+rVV10": 43.5, "PBEsol": 39.9, "LDA": 30.2, "HSE06": 44.0, "methods_agree_on_the_sign": "yes"}}, "each_phase_in_r²SCAN+rVV10": {"rutile": {"space_group": "Cm", "a_b_c_A": [4.865, 4.865, 2.977], "volume_per_formula_unit_A3": 34.85, "mean_bond_A_and_coordination": {"Ti": [1.918, 4.8], "Ga": [1.971, 4.9]}, "framework's_bonds": {"ideal": 48, "lost": 4, "new": 0}, "largest_shift_from_an_ideal_site_A": 0.54, "HSE06_gap_eV": 3.88}, "anatase": {"space_group": "P2_1", "a_b_c_A": [3.81, 3.81, 10.504], "volume_per_formula_unit_A3": 37.99, "mean_bond_A_and_coordination": {"Ti": [1.918, 5.1], "Ga": [1.864, 3.3]}, "framework's_bonds": {"ideal": 48, "lost": 6, "new": 0}, "largest_shift_from_an_ideal_site_A": 0.72, "HSE06_gap_eV": 3.72}, "α-PbO₂-type": {"space_group": "P1", "a_b_c_A": [4.796, 5.742, 4.996], "volume_per_formula_unit_A3": 34.14, "mean_bond_A_and_coordination": {"Ti": [1.917, 4.7], "Ga": [1.916, 4.5]}, "framework's_bonds": {"ideal": 48, "lost": 7, "new": 1}, "largest_shift_from_an_ideal_site_A": 1.2, "HSE06_gap_eV": 3.93}}, "notes_on_the_results": {"doubts": ["From some starts the learned potential relaxed the anatase cell into another structure, which it put about 78 meV per formula unit lower, so that cell is probably only metastable.", "The α-PbO₂-type cell is partly rebuilt, since its framework has 1 bond that the ideal phase lacks."]}, "run_times": ["a search with the learned potential PET-MAD, 3 runs (24 atoms): 123 to 187 s each on 16 vCPUs (Intel Xeon).", "a search with the learned potential PET-MAD, 3 runs (24 atoms): 125 to 274 s each on 32 vCPUs (AMD EPYC, Intel Xeon).", "PBEsol relaxation in VASP, 15 runs (24 atoms): 77 to 358 s each on 16 vCPUs (AMD EPYC, Intel Xeon).", "PBEsol forces on displaced atoms in VASP, 11 runs (24 atoms): 664 to 1,330 s each on 16 vCPUs (AMD EPYC, Intel Xeon).", "r²SCAN+rVV10 relaxation in VASP, 3 runs (24 atoms): 620 to 3,112 s each on 16 vCPUs (AMD EPYC, Intel Xeon).", "PBEsol permittivity and Born charges by perturbation theory in VASP, 3 runs (24 atoms): 1,076 to 1,702 s each on 16 vCPUs (AMD EPYC, Intel Xeon).", "r²SCAN+rVV10 forces on displaced atoms in VASP, 10 runs (24 atoms): 786 to 1,873 s each on 16 vCPUs (AMD EPYC).", "r²SCAN+rVV10 forces on a crystal that slides across the grid in VASP, 4 runs (24 atoms): 286 to 1,471 s each on 16 vCPUs (AMD EPYC, Intel Xeon).", "r²SCAN+rVV10 relaxation under constant forces in VASP, 2 runs (24 atoms): 1,680 to 1,684 s each on 16 vCPUs (AMD EPYC).", "r²SCAN+rVV10 levels on a fine mesh in VASP (24 atoms): 709 s on 16 vCPUs (AMD EPYC).", "PBEsol relaxation under constant forces in VASP, 2 runs (24 atoms): 305 to 380 s each on 16 vCPUs (AMD EPYC).", "PBEsol levels on a fine mesh in VASP, 4 runs (24 atoms): 276 to 561 s each on 16 vCPUs (AMD EPYC).", "LDA relaxation in VASP, 3 runs (24 atoms): 108 to 471 s each on 16 vCPUs (AMD EPYC, Intel Xeon).", "LDA forces on displaced atoms in VASP, 5 runs (24 atoms): 141 to 728 s each on 16 vCPUs (AMD EPYC, Intel Xeon).", "LDA permittivity and Born charges by perturbation theory in VASP (24 atoms): 1,071 s on 16 vCPUs (AMD EPYC).", "LDA relaxation under constant forces in VASP, 2 runs (24 atoms): 242 to 310 s each on 16 vCPUs (AMD EPYC).", "LDA levels on a fine mesh in VASP (24 atoms): 271 s on 16 vCPUs (AMD EPYC).", "HSE06 single point in VASP, 3 runs (24 atoms): 660 to 799 s each on 32 vCPUs (AMD EPYC, Intel Xeon).", "dielectric-dependent hybrid single point in VASP (24 atoms): 502 s on 32 vCPUs (Intel Xeon).", "a relaxation with the learned potential PET-MAD (24 atoms): 59 s on 8 vCPUs (AMD EPYC)."]}